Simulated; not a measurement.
{"formula": "C7H10CuN2O6", "space_group": "P-1", "property": "orbital make-up of the electronic states", "method": {"name": "r²SCAN+rVV10, with Löwdin's projections of the states", "program": "our DFT code", "known_error": "In our tests on 61 crystals, our DFT code and VASP agreed within 0.05 eV on a centre and 1 point on a share nine times in ten, but another choice of orbitals often changes a share by 10 to 60% of itself, and typically moves a centre by 0.1 eV, or by 0.3 for an early metal's d and 0.7 for a metal's p."}, "notes": ["Our DFT code projects the states on free atoms' orbitals, made orthogonal by Löwdin's method, and our own script averages over energy, so counts and shares are approximate.", "A shell's centre is the mean energy of the middle 80% of its filled states, over all its element's atoms, and its marks are the means around their 10% and 90% points. Its count includes its share of the bonds, so a formally empty shell has one too.", "Energies are from the valence-band top, and states are counted down to −12 eV. A shell may have gaps between its marks, so its centre is a mean and needn't be a level. Weight in a distant band can pull a mark far out, and the centre too.", "The shares of the highest filled and the lowest empty state are means over any states that are degenerate with them. Those within 0.3 eV can differ, since a flatter band nearby can outweigh that state.", "The rest of the states lies in shells that aren't named, such as most elements' outer s, or in no orbital, as between the atoms. Most metals' empty p shells aren't projected on, so their neighbours' counts and shares take in part of that weight.", "The remaining notes are on the crystal's structure and ground state.", "r²SCAN binds monovalent Cu in oxides too weakly against divalent Cu and the metal, by about 0.1 eV for each Cu atom in our test against measurement. So it makes Cu₂O unstable against CuO and Cu, though the real one is stable.", "Without a U, the gap in r²SCAN+rVV10 of a compound with moments on an open d shell can be several times too narrow.", "r²SCAN+rVV10 can choose the wrong magnetic order, or give one to a crystal that really has none."], "caution": "Some of these results are doubtful; see the notes after them.", "values": {"filled_shells": {"N 2p": {"electrons_per_atom": 4.1, "centre_eV": -5.86, "lower_mark_eV": -8.8, "upper_mark_eV": -2.1}, "H 1s": {"electrons_per_atom": 0.5, "centre_eV": -6.47, "lower_mark_eV": -10.0, "upper_mark_eV": -3.0}, "Cu 3d": {"electrons_per_atom": 9.3, "centre_eV": -2.01, "lower_mark_eV": -4.4, "upper_mark_eV": -0.7}, "C 2p": {"electrons_per_atom": 2.4, "centre_eV": -6.21, "lower_mark_eV": -10.5, "upper_mark_eV": -2.2}, "O 2p": {"electrons_per_atom": 4.7, "centre_eV": -4.44, "lower_mark_eV": -8.1, "upper_mark_eV": -0.8}}, "shares_within_0.3_eV_of_the_valence_band_top_percent": {"O 2p": 41, "Cu 3d": 28, "N 2p": 14, "C 2p": 11, "H 1s": 1, "the rest": 6}, "shares_within_0.3_eV_of_the_conduction_band_bottom_percent": {"Cu 3d": 43, "O 2p": 20, "C 2p": 17, "N 2p": 15, "H 1s": 1, "the rest": 5}, "shares_of_the_highest_filled_state_percent": {"O 2p": 38, "Cu 3d": 28, "N 2p": 19, "C 2p": 8, "H 1s": 1, "the rest": 6}, "shares_of_the_lowest_empty_state_percent": {"Cu 3d": 59, "N 2p": 20, "O 2p": 12, "C 2p": 3, "H 1s": 1, "the rest": 6}}, "structure": {"cell": {"a": 7.232, "b": 7.923, "c": 9.049, "alpha": 112.46, "beta": 102.53, "gamma": 98.72}, "sites": [["N", "2i", 0.1194, 0.2533, 0.2892], ["N", "2i", 0.2907, 0.0238, 0.4013], ["H", "2i", 0.0557, 0.2551, 0.1776], ["H", "2i", 0.1037, 0.3668, 0.3844], ["H", "2i", 0.2621, 0.8165, 0.7085], ["H", "2i", 0.3006, 0.9969, 0.5038], ["H", "2i", 0.328, 0.9175, 0.3151], ["H", "2i", 0.3443, 0.1729, 0.1889], ["H", "2i", 0.3684, 0.0329, 0.823], ["H", "2i", 0.4067, 0.4125, 0.3349], ["H", "2i", 0.3936, 0.3096, 0.5631], ["H", "2i", 0.4341, 0.7787, 0.5336], ["Cu", "2i", 0.0127, 0.0225, 0.3141], ["C", "2i", 0.147, 0.3508, 0.7627], ["C", "2i", 0.1593, 0.3663, 0.9299], ["C", "2i", 0.2284, 0.5349, 0.7724], ["C", "2i", 0.267, 0.5614, 0.0514], ["C", "2i", 0.3205, 0.6625, 0.9521], ["C", "2i", 0.3303, 0.2696, 0.3078], ["C", "2i", 0.4104, 0.2141, 0.4458], ["O", "2i", 0.0694, 0.1967, 0.6326], ["O", "2i", 0.0846, 0.2322, 0.9562], ["O", "2i", 0.2224, 0.5801, 0.6537], ["O", "2i", 0.2616, 0.9464, 0.7201], ["O", "2i", 0.303, 0.6311, 0.2049], ["O", "2i", 0.4206, 0.8267, 0.0083]], "relaxed_in": "r²SCAN+rVV10", "starting_structure": "a measured one from the Crystallography Open Database"}, "ground_state": {"method": "r²SCAN+rVV10", "program": "our DFT code", "energy_above_hull_meV_per_atom": 219, "magnetic_order": "antiferromagnetic"}, "notes_on_the_results": {"notes": ["What a shell has below the lowest energy that is counted, as in the 2s bands of N, O and F, is left out, so its count can be short. That limit may run through a band here, so the marks and centres of C 2p may depend on it.", "The remaining notes are on the crystal's structure and ground state.", "Its volume ends 6% smaller than in the measured structure from which it began. The calculation leaves out thermal and zero-point expansion."]}, "run_times": {"this_property": ["Our DFT code, r²SCAN+rVV10 single point with density of states (104 atoms, 3×3×3 k-mesh, 252-point k-mesh for the density of states, spin-polarised): 10 min on 16 vCPUs (AMD EPYC)."]}}